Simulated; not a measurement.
{"formula": "Zr3Rh2Pd", "space_group": "Cmmm", "property": "optical response and colour of a metal", "method": {"name": "r²SCAN", "program": "dft", "known_error": "In our tests on 21 metals, its reflectance near 633 nm missed the measured one by 4 percentage points in the median, but by 19 to 28 in copper, TiN and AuAl₂, and in an earlier test by 38 in VN."}, "notes": ["The spectrum is that of independent particles, without local fields or spin–orbit coupling. The free electrons' damping isn't calculated, but taken as 0.1 eV. The transitions between bands are smeared by 0.1 eV, and their lifetimes, which would smooth peaks and dips, are left out.", "A reflectance is a flat surface's at normal incidence, and the colour is that of its mirror reflection in daylight. They and ε are means over polarisations. The film is free-standing and has that mean ε, and the sunlight is AM1.5G. The sphere is far smaller than the wavelength, and a value for a range is a mean over photon energy. The dip is the lowest clear local minimum from 390 to 750 nm, and its place is only rough.", "The lowest plasmon is taken as the first energy at which ε₁ rises through zero with an ε₂ under 2, or under 5 if that zero is sharp. The strongest peak of energy loss can lie far higher. Over 8 eV ε₁ often grazes zero, so the plasmon can be many eV wide, and another zero could have counted. Its energy hasn't been tested against measurement."], "structure": {"cell": {"a": 4.741, "b": 14.196, "c": 3.2}, "sites": [["Zr", "2a", 0, 0, 0], ["Zr", "4i", 0, 0.3288, 0], ["Rh", "4j", 0, 0.1621, 0.5], ["Pd", "2c", 0.5, 0, 0.5]], "relaxed_in": "r²SCAN", "starting_structure": "a calculated one from the Alexandria database"}, "values": {"unscreened_plasma_energy_of_free_electrons_eV": 5.79, "least_unscreened_plasma_energy_over_polarisations_eV": 5.0, "polarisation_of_plasmon_and_onset": "along c", "lowest_plasmon_eV": 11.56, "interband_onset_eV": null, "reflectance_percent": {"450 nm": 33, "550 nm": 43, "633 nm": 58, "650 nm": 60}, "permittivity_at_633_nm": {"ε1": -6.0, "ε2": 10}, "dip_in_reflectance": {"wavelength_nm": 470, "reflectance_percent": 33}, "interband_ε2": {"0.5 eV": 82, "0.75 eV": 36, "1 eV": 25, "1.25 eV": 20, "1.5 eV": 14, "2 eV": 9.5, "3 eV": 9.5, "5 eV": 13}, "plasmonic_quality_−ε1/ε2_at_633_nm": 0.59, "colour_CIELAB": {"L*": 73, "a*": 9, "b*": 14, "C*": 17}, "sunlight_absorbed_by_an_opaque_piece_percent": 37, "daylight_through_a_10_nm_film_percent": 45, "width_of_hyperbolic_range_eV": 0.0, "absorption_of_a_small_sphere_in_water_um2_per_um3": {"400 to 700 nm": 21, "700 to 1350 nm": 5.1}, "mean_interband_ε2_from_800_to_2500_nm": 30}, "ground_state": {"method": "r²SCAN", "program": "dft", "energy_above_hull_meV_per_atom": 86, "magnetic_order": "none"}, "notes_on_the_results": {"notes": ["The free electrons' plasma energy is 5.79 eV (6.0 along a, 5.0 along b and 6.2 along c). The plasmon is given for light polarised along c, where the crystal conducts best. That polarisation's ε₁ first rises through zero at 2.31 eV, but with an ε₂ of 9.5 that is too damped to count as a plasmon. The lowest zero that is sharp, or has little loss, is the plasmon at 11.56 eV.", "Up to 8 eV, the mean ε₂ of the transitions between bands has a local peak of 18 at 4.2 eV. For light polarised along c, the ε₂ of the transitions between bands is already over 1 at 0.3 eV, the lowest energy that is looked at, so no onset is given. A clear window, in which it stays under 1 just above the plasmon, is looked for only where the plasmon lies under 5 eV.", "At 633 nm, depending on the polarisation, it reflects 57% along a, 60% along b and 57% along c, a contrast of 4 points by the unrounded values.", "Between 0.5 and 5 eV, a small sphere of it in water absorbs with its most prominent peak at 2.24 eV, where its cross-section for each volume is 28 μm² per μm³ and ε is −2.2 + 7.5i for the polarisation that absorbs most. By 5 eV that cross-section has risen further, to 42. The sphere's plasmon needs ε₁ near −3.5 and a small ε₂.", "From 4.17 eV to 4.48 eV, ε₁ is negative for one polarisation and positive for another, and that is the widest of several such stretches. But to count as hyperbolic it has to be larger in size than ε₂ in both, and no such range is 0.05 eV wide. Within that stretch it comes nearest at 4.26 eV, where ε is 1.2 + 17i along a, 1.8 + 18i along b and −1.7 + 17i along c."]}, "run_times": {"this_property": ["r²SCAN single point with independent-particle optics (6 atoms, 540 k-points, 270-point k-mesh for the optics, 110 bands, k·p interpolation between the k-points): 92 s on 4 vCPUs (Intel Xeon)."]}}